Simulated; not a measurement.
{"formula": "BaAg2SiSeS3", "space_group": "P1", "property": "Seebeck coefficient against doping and temperature", "of": {"carriers": "holes"}, "method": {"name": "Boltzmann equation at a constant relaxation time, on HSE06's bands with spin–orbit coupling, as our own script fitted them to its levels and r²SCAN's", "program": "The DFT code and BoltzTraP2 26.3.1", "known_error": "In our only tests with gaps over 1 eV in r²SCAN, on three oxides and TiCoSb, whose gaps reach 2.2 eV, it fell short of all 14 measured coefficients, typically by a third."}, "notes": ["BoltzTraP2 interpolated the bands from 375 k-points that symmetry leaves distinct, and misses further points near the edges by about 1 meV.", "Each mass is that of one parabolic band with as many holes and the same conductivity or Seebeck coefficient.", "The values without an axis are for grains of all orientations side by side. In so low a symmetry the axes are the conductivity's principal ones, which are found anew at each doping and temperature.", "While one sign of carrier conducts, the coefficient depends on how the relaxation time changes with energy, and not on its length. The second set of values has scattering in proportion to the density of states, which in doped crystals missed measurements by more, nearly always falling short, and sometimes had the wrong sign.", "The highest power factor is sought among the dopings of 10¹⁷ to 10²¹ per cm³ that give the coefficient the carriers' own sign, and leave the Fermi level within 0.5 eV of the gap.", "Doping only moves the Fermi level in the static crystal's bands, which is crude at 10²¹ per cm³. Phonon drag and polarons are left out, and whether the crystal can be so doped or so heated isn't calculated.", "The remaining notes are on the crystal's structure and ground state.", "r²SCAN puts Cu's and Ag's filled d levels too high, so such a compound's gap is typically 0.6 to 1.1 eV too narrow, and can close."], "caution": "Some of these results are doubtful; see the notes after them.", "values": {"net_doping_per_cm3": [1e+18, 1e+19, 1e+20, 1e+21], "seebeck_coefficient_microvolt_per_K": {"300 K": [386, 198, 62, null], "600 K": [478, 284, 114, null], "900 K": [534, 338, 157, null]}, "seebeck_coefficient_with_scattering_by_density_of_states_microvolt_per_K": {"300 K": [334, 152, 36, null], "600 K": [425, 232, 72, null], "900 K": [476, 281, 104, null]}, "seebeck_coefficient_by_axis_microvolt_per_K": {"best conducting": {"300 K": [386, 198, 62, null], "600 K": [480, 285, 116, null], "900 K": [536, 340, 160, null]}, "second": {"300 K": [386, 198, 62, null], "600 K": [478, 284, 114, null], "900 K": [534, 338, 157, null]}, "third": {"300 K": [385, 196, 60, null], "600 K": [476, 281, 112, null], "900 K": [530, 334, 153, null]}}, "conductivity_over_relaxation_time_1e18_per_ohm_m_s": {"300 K": [0.064, 0.64, 5.9, null], "600 K": [0.061, 0.61, 5.7, null], "900 K": [0.058, 0.57, 5.4, null]}, "conductivity_over_relaxation_time_by_axis_1e18_per_ohm_m_s": {"best conducting": {"300 K": [0.078, 0.77, 7.2, null], "600 K": [0.075, 0.74, 7.0, null], "900 K": [0.071, 0.71, 6.7, null]}, "second": {"300 K": [0.07, 0.69, 6.4, null], "600 K": [0.067, 0.66, 6.2, null], "900 K": [0.063, 0.63, 5.9, null]}, "third": {"300 K": [0.045, 0.44, 4.0, null], "600 K": [0.042, 0.42, 3.9, null], "900 K": [0.039, 0.39, 3.6, null]}}, "undoped_seebeck_coefficient_microvolt_per_K": {"900 K": -234}, "undoped_seebeck_coefficient_with_scattering_by_density_of_states_microvolt_per_K": {"900 K": -522}, "undoped_seebeck_coefficient_by_axis_microvolt_per_K": {"best conducting": {"900 K": -289}, "second": {"900 K": -182}, "third": {"900 K": -208}}, "undoped_conductivity_over_relaxation_time_1e18_per_ohm_m_s": {"900 K": 4.5e-05}, "undoped_conductivity_over_relaxation_time_by_axis_1e18_per_ohm_m_s": {"best conducting": {"900 K": 5.8e-05}, "second": {"900 K": 4.7e-05}, "third": {"900 K": 3e-05}}, "undoped_carriers_of_each_sign_per_cm3": {"900 K": 310000000000000.0}, "fermi_level_below_the_valence_band_top_eV": {"300 K": [-0.05, 0.02, 0.17, null], "600 K": [-0.16, -0.03, 0.15, null], "900 K": [-0.29, -0.1, 0.13, null]}, "conductivity_mass_in_electron_masses": {"300 K": [0.44, 0.44, 0.48, null], "600 K": [0.46, 0.46, 0.49, null], "900 K": [0.49, 0.49, 0.52, null]}, "seebeck_mass_in_electron_masses": {"300 K": [0.43, 0.44, 0.45, null], "600 K": [0.44, 0.45, 0.46, null], "900 K": [0.46, 0.46, 0.47, null]}, "highest_power_factor_over_relaxation_time_1e10_W_per_m_K2_s": {"300 K": 2.8, "600 K": 7.6, "900 K": 14}, "doping_at_that_power_factor_per_cm3": {"300 K": 3e+19, "600 K": 7e+19, "900 K": 1e+20}, "seebeck_coefficient_at_that_power_factor_microvolt_per_K": {"300 K": 128, "600 K": 136, "900 K": 135}, "gap_of_these_bands_eV": 1.78}, "structure": {"cell": {"a": 6.281, "b": 6.321, "c": 6.324, "alpha": 112.42, "beta": 115.09, "gamma": 100.22}, "sites": [["Ag", "1a", 0, 0, 0], ["Ag", "1a", 0.4065, 0.3794, 0.0031], ["Ba", "1a", 0.1975, 0.6912, 0.4895], ["Si", "1a", 0.7175, 0.2086, 0.5144], ["Se", "1a", 0.3735, 0.8588, 0.1276], ["S", "1a", 0.0491, 0.1761, 0.514], ["S", "1a", 0.6756, 0.5319, 0.5027], ["S", "1a", 0.7337, 0.2253, 0.8648]], "relaxed_in": "r²SCAN", "starting_structure": "a calculated one from the Open Quantum Materials Database"}, "ground_state": {"method": "r²SCAN", "program": "dft", "energy_above_hull_meV_per_atom": 6, "magnetic_order": "none"}, "notes_on_the_results": {"notes": ["The bands are r²SCAN's, corrected by a fit to HSE06's own levels at 50 k-points. Near the edges the fit misses a point that is left out of it by about 1 meV, on average.", "The bands have a gap of 1.78 eV, against a gap of 1.23 eV in r²SCAN with spin–orbit coupling.", "Within 0.3 eV of their top, the valence bands have maxima at the zone-boundary point k = (0.5, 0.5, −0.5) (one valley). Here k is in the reciprocal axes of the conventional cell. Valleys with a barrier of under 15 meV between them count as one.", "The undoped values hang on the gap, and the coefficient above all on the assumption that electrons and holes have the same relaxation time. At 900 K they hold only for a perfect crystal, since a real one's defects can outnumber so few carriers. At 900 K the coefficient can be tens of μV/K off, since the sums count no state over 18 kT from the Fermi level. At 300 and 600 K the gap is too wide for the sums to give them.", "A null Seebeck coefficient at one doping is where the Fermi level would lie over 0.5 eV beyond the gap, which wasn't calculated."]}, "run_times": {"this_property": ["r²SCAN+SOC single point with band energies, 4 runs (8 atoms, 4×4×4 k-mesh): from 19 s (bands at 14 k-points) to 89 s (bands at 160 k-points) on 16 vCPUs (Intel Xeon), summing to 3.4 min.", "Gaussian-process model of a hybrid's correction to the bands, 3 runs: 1 s each on 4 vCPUs (AMD EPYC), summing to 3 s.", "HSE06+SOC single point with band energies, 2 runs (8 atoms, 3×3×3 k-mesh, light settings): 3.1 min (bands at 20 k-points) and 4.5 min (bands at 16 k-points) on 16 vCPUs (Intel Xeon).", "BoltzTraP2, band interpolation and Boltzmann transport (8 atoms, 6 bands, 375 irreducible k-points): 6 s on 4 vCPUs (AMD EPYC).", "BoltzTraP2, band interpolation and search for valleys (8 atoms, 6 bands, 375 irreducible k-points): 5 s on 4 vCPUs (AMD EPYC).", "Together these used 2.9 vCPU-hours."]}}